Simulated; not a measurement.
{"material": "amorphous SiO₂/largely crystalline HfO₂ with an oxide layer of 75% V and 25% Mg", "family": "dipole layers between amorphous silica and largely crystalline hafnia", "design": {"dopant": "Mg", "codopant": "V", "share": 75}, "added_cations_1e14_per_cm2": {"Mg": 1.81, "V": 5.44}, "method": "Learned potentials made this structure. NEP89 quenched the two films, and PET-MAD relaxed them, and then, with every mass set to 25 u, melted the middle of the stack at 5000 K, held it at 3200 K for 4.5 ps, cooled it to 1400 K in 9 ps and then to 100 K, and relaxed it. r²SCAN at 500 eV (PAW, Γ point, dipole correction) then relaxed it for up to 12 steps, towards 0.12 eV/Å. Atoms tagged 0 stayed where the potentials put them, and those tagged 2 moved as one body. The undoped stacks' and crystalline oxides' values were calculated beforehand in the DFT code, with the same PAW files. A threshold shift is the vacuum step of a blank, which is the same stack with a layer of HfO₂, less this stack's.", "check_against_measurements": "This method missed its check: for six elements, differences between mean shifts were 0.32 V off, where 0.25 was allowed and predicting no change gives 0.44. That supports a large change's direction, and not its size. The other quantities are unchecked. No measured shift was compared for V.", "limits": "There is no silicon channel, gate metal or fixed charge, and the layer was put at the interface by hand. The potentials have no explicit long-range electrostatics. PET-MAD's energies favour large dipoles more than r²SCAN's do, so it probably exaggerates differences between layers. The slab's free faces can set its gap. The melt's height is fixed by an assumed volume for each oxide, which the added thickness mostly repeats.", "note": "This is one small glass. Its step scatters from glass to glass by 0.6 to 1.2 V, depending on the layer, so only the mean of many is a prediction. A state's shares are as the DFT code divides it among the atoms, and another division would give other shares.", "zero_of_the_shifts": "The blank only adds HfO₂ to HfO₂, which should shift nothing, yet its vacuum step lies 0.26 ± 0.05 V from that of the stack with no layer, for an unknown cause. So the zero of these shifts is unsure by about that much, and those from the blank were mostly more negative than the measured ones. This layer's mean shift is negative from the blank and positive from the stack with no layer, so the calculation doesn't show which way it moves a threshold.", "threshold_shift_of_all_cells_V": {"mean": -0.154, "standard_error": 0.07, "cells": 122, "mean_from_the_stack_with_no_layer": 0.121}, "r2SCAN": {"vacuum_step_hafnia_less_silica_eV": -2.366, "slab_gap_eV": 1.573, "highest_filled_state_shares": {"Si": 0.03, "O": 0.94, "Hf": 0.0, "V": 0.01, "Mg": 0.01}, "lowest_empty_state_shares": {"Si": 0.01, "O": 0.28, "Hf": 0.01, "V": 0.7, "Mg": 0.0}, "threshold_shift_V": 0.947, "largest_force_left_eV_per_angstrom": 0.812, "dopants": {"Mg": {"effective_coordination_number": 3.64, "oxygen_bond_angstrom": 1.934, "share_of_its_oxygens_on_Si": 0.38, "share_of_its_oxygens_on_Hf": 0.0}, "V": {"effective_coordination_number": 3.91, "oxygen_bond_angstrom": 1.717, "share_of_its_oxygens_on_Si": 0.3, "share_of_its_oxygens_on_Hf": 0.39}}, "Si_O_Si_bridges": 43, "oxygens_on_one_Si": 10, "O_O_bonds": 0}, "structure_from_the_learned_potentials": {"cell_angstrom": [10.5, 10.5, 30.0], "elements": "Si O O Si Si Si Si O O Si Si O Si O O O O O O Si O O Si O O O O Si O Si O Si O O O O O O Si O O O Si O Si O Si Si O Si O Si Si O O Si O O O O O O O Si O Si O O O O O O O O O Hf Hf Hf O O O Hf O Hf O Hf O Hf Hf Hf O O O Hf O O Hf Hf O O Hf Hf O O O Hf O O Hf O O Hf O O O O O Hf Hf O O Hf O O Hf O O Hf Hf O O O O O O O O O O O Hf O O O O V O O O V V V O O O O V O O V Mg O O O O O O O Mg", "tags": "0001100000110101011101100110010111110111010011111000110111100100101010101212122222122221221121121121212111221112112121221122122221112112112111221111111111111111111111111", "positions_angstrom": [[0.76, 0.581, 6.177], [4.452, 4.374, 8.343], [8.65, 3.185, 7.066], [4.543, 2.317, 13.772], [9.46, 4.399, 10.94], [4.683, 7.5, 6.876], [5.706, 1.906, 6.27], [0.191, 9.733, 6.884], [2.17, 0.05, 5.525], [8.631, 1.666, 6.477], [5.995, 6.303, 10.692], [4.511, 6.991, 10.563], [9.533, 9.768, 8.026], [1.837, 4.276, 13.38], [4.379, 6.017, 6.264], [10.453, 3.463, 11.876], [1.183, 1.844, 7.102], [1.801, 0.185, 11.265], [8.037, 3.796, 11.482], [0.389, 3.577, 13.462], [5.341, 3.475, 6.005], [5.799, 10.236, 9.589], [6.476, 3.39, 11.618], [3.704, 10.429, 7.78], [3.813, 7.754, 8.232], [3.572, 10.338, 16.184], [9.764, 5.943, 11.369], [9.352, 4.511, 7.67], [2.787, 3.875, 6.366], [2.761, 5.122, 12.335], [4.206, 8.718, 5.886], [0.444, 1.295, 15.631], [10.43, 9.923, 9.403], [9.808, 4.374, 14.398], [0.565, 2.154, 14.279], [7.089, 9.88, 11.896], [7.197, 1.58, 5.727], [6.68, 6.956, 12.022], [3.132, 4.441, 9.414], [5.838, 4.687, 10.837], [8.646, 0.603, 7.72], [3.219, 4.229, 11.015], [1.56, 3.396, 7.314], [2.054, 3.38, 8.859], [3.205, 7.285, 9.611], [5.099, 0.873, 14.327], [0.354, 6.946, 12.117], [3.275, 0.873, 11.418], [2.262, 8.527, 9.979], [7.62, 7.162, 8.025], [9.89, 1.242, 5.484], [4.726, 0.668, 8.81], [5.972, 0.246, 11.135], [3.381, 1.958, 12.644], [8.622, 8.436, 8.022], [1.025, 9.426, 10.511], [7.004, 6.718, 9.475], [3.77, 1.399, 9.932], [5.745, 3.2, 13.081], [9.582, 4.357, 9.266], [0.354, 4.46, 7.035], [0.187, 8.453, 11.48], [4.675, 0.869, 5.55], [4.265, 4.461, 6.719], [1.282, 1.657, 16.97], [3.661, 10.243, 6.154], [2.46, 5.908, 9.216], [8.454, 5.859, 7.441], [1.857, 6.371, 11.75], [5.608, 1.663, 7.887], [6.32, 1.849, 11.04], [6.298, 7.531, 7.138], [1.744, 3.015, 19.733], [6.536, 1.525, 24.514], [4.972, 8.486, 20.873], [5.098, 1.524, 22.988], [5.975, 1.544, 19.054], [10.354, 5.019, 22.984], [6.211, 10.273, 22.701], [8.981, 5.018, 24.452], [3.685, 6.779, 22.509], [10.348, 1.523, 22.985], [0.314, 4.764, 17.099], [5.096, 8.525, 22.994], [3.683, 10.277, 22.506], [7.684, 10.272, 24.086], [8.943, 3.264, 22.501], [3.932, 6.719, 20.368], [7.686, 6.772, 24.086], [7.687, 3.269, 24.084], [4.978, 10.204, 19.022], [1.665, 8.616, 17.324], [3.725, 8.529, 24.466], [0.733, 4.826, 19.064], [6.969, 3.298, 18.92], [8.937, 6.774, 22.501], [3.637, 10.082, 20.438], [8.718, 10.376, 20.386], [1.284, 8.524, 24.513], [7.677, 5.232, 20.217], [2.434, 6.774, 24.09], [8.52, 3.315, 20.386], [6.22, 3.272, 22.693], [10.043, 1.494, 20.837], [4.338, 2.841, 18.565], [3.574, 3.453, 20.35], [0.97, 3.271, 22.693], [6.542, 5.02, 24.514], [0.62, 1.57, 18.884], [0.813, 10.23, 15.184], [5.21, 6.796, 18.806], [2.436, 3.271, 24.087], [3.97, 3.04, 15.125], [2.549, 5.352, 19.856], [0.963, 6.773, 22.7], [2.774, 4.428, 17.2], [0.961, 10.275, 22.7], [8.85, 6.901, 20.269], [2.432, 10.275, 24.09], [8.977, 8.524, 24.456], [7.612, 8.652, 20.382], [6.267, 8.542, 18.79], [3.727, 1.524, 24.462], [3.692, 3.27, 22.505], [6.791, 5.266, 18.262], [6.212, 6.774, 22.702], [1.29, 5.021, 24.513], [10.348, 8.524, 22.986], [5.103, 5.021, 22.989], [0.036, 6.834, 19.055], [7.27, 0.11, 15.384], [10.13, 8.638, 20.862], [8.933, 10.274, 22.499], [4.868, 4.948, 20.883], [9.816, 3.196, 18.886], [6.537, 8.523, 24.516], [4.597, 1.581, 20.778], [1.969, 0.164, 19.556], [1.284, 1.527, 24.515], [7.431, 1.47, 20.574], [0.88, 8.721, 19.162], [7.752, 7.091, 18.451], [3.73, 5.022, 24.458], [8.977, 1.518, 24.459], [2.552, 8.259, 20.167], [2.24, 9.361, 15.89], [4.514, 10.364, 11.797], [7.511, 0.052, 18.41], [10.111, 4.974, 20.813], [9.546, 5.119, 16.019], [4.092, 3.619, 16.829], [8.313, 0.039, 16.707], [9.498, 6.725, 16.008], [8.074, 4.719, 16.849], [5.822, 9.108, 16.823], [2.686, 8.187, 14.848], [5.455, 0.067, 15.898], [0.263, 7.084, 13.669], [5.563, 8.564, 13.975], [6.886, 8.446, 12.946], [4.082, 7.352, 13.827], [9.411, 1.339, 16.266], [4.014, 5.667, 13.124], [5.341, 4.747, 16.9], [10.046, 10.286, 18.809], [9.144, 9.18, 16.496], [5.624, 1.36, 16.947], [8.225, 8.373, 13.842], [9.886, 8.236, 14.836]]}, "structure_after_r2SCAN": {"cell_angstrom": [10.5, 10.5, 30.0], "elements": "Si O O Si Si Si Si O O Si Si O Si O O O O O O Si O O Si O O O O Si O Si O Si O O O O O O Si O O O Si O Si O Si Si O Si O Si Si O O Si O O O O O O O Si O Si O O O O O O O O O Hf Hf Hf O O O Hf O Hf O Hf O Hf Hf Hf O O O Hf O O Hf Hf O O Hf Hf O O O Hf O O Hf O O Hf O O O O O Hf Hf O O Hf O O Hf O O Hf Hf O O O O O O O O O O O Hf O O O O V O O O V V V O O O O V O O V Mg O O O O O O O Mg", "tags": "0001100000110101011101100110010111110111010011111000110111100100101010101212122222122221221121121121212111221112112121221122122221112112112111221111111111111111111111111", "positions_angstrom": [[0.76, 0.581, 6.177], [4.452, 4.374, 8.343], [8.65, 3.185, 7.066], [4.74, 2.274, 13.64], [9.558, 4.358, 10.905], [4.683, 7.5, 6.876], [5.706, 1.906, 6.27], [0.191, 9.733, 6.884], [2.17, 0.05, 5.525], [8.631, 1.666, 6.477], [6.004, 6.311, 10.64], [4.499, 6.956, 10.546], [9.533, 9.768, 8.026], [1.902, 4.242, 13.256], [4.379, 6.017, 6.264], [10.602, 3.327, 11.647], [1.183, 1.844, 7.102], [1.855, 0.124, 11.291], [8.143, 3.802, 11.509], [0.525, 3.426, 13.226], [5.341, 3.475, 6.005], [5.833, 10.237, 9.534], [6.58, 3.414, 11.553], [3.704, 10.429, 7.78], [3.813, 7.754, 8.232], [4.072, 10.102, 15.839], [9.934, 5.866, 11.399], [9.352, 4.511, 7.67], [2.787, 3.875, 6.366], [2.899, 5.106, 12.304], [4.206, 8.718, 5.886], [0.853, 1.19, 15.334], [10.412, 9.874, 9.437], [9.815, 4.081, 14.103], [0.803, 2.001, 13.961], [7.249, 9.932, 11.708], [7.197, 1.58, 5.727], [6.499, 7.026, 12.044], [3.143, 4.432, 9.39], [5.962, 4.7, 10.744], [8.646, 0.603, 7.72], [3.338, 4.223, 10.972], [1.56, 3.396, 7.314], [2.054, 3.38, 8.859], [3.176, 7.257, 9.589], [5.507, 0.897, 14.041], [0.54, 6.865, 12.128], [3.334, 0.795, 11.412], [2.256, 8.514, 9.94], [7.62, 7.162, 8.025], [9.89, 1.242, 5.484], [4.726, 0.668, 8.81], [6.042, 0.271, 11.056], [3.512, 1.892, 12.612], [8.622, 8.436, 8.022], [1.035, 9.389, 10.529], [7.051, 6.796, 9.508], [3.791, 1.376, 9.945], [5.842, 3.289, 13.002], [9.582, 4.357, 9.266], [0.354, 4.46, 7.035], [0.296, 8.387, 11.555], [4.675, 0.869, 5.55], [4.265, 4.461, 6.719], [1.72, 1.703, 16.601], [3.661, 10.243, 6.154], [2.443, 5.884, 9.17], [8.454, 5.859, 7.441], [2.047, 6.379, 11.679], [5.608, 1.663, 7.887], [6.372, 1.874, 10.989], [6.298, 7.531, 7.138], [2.053, 2.944, 19.37], [6.88, 1.464, 24.07], [5.32, 8.415, 20.45], [5.442, 1.463, 22.545], [6.336, 1.441, 18.674], [10.697, 4.958, 22.54], [6.554, 10.212, 22.258], [9.325, 4.957, 24.009], [4.028, 6.718, 22.065], [10.692, 1.462, 22.542], [0.256, 5.1, 16.625], [5.44, 8.464, 22.55], [4.026, 10.216, 22.062], [8.027, 10.211, 23.643], [9.286, 3.203, 22.057], [4.222, 6.653, 19.946], [8.03, 6.711, 23.643], [8.031, 3.208, 23.641], [5.342, 10.106, 18.609], [2.11, 8.374, 16.867], [4.069, 8.468, 24.022], [1.079, 4.777, 18.481], [7.189, 3.242, 18.656], [9.28, 6.713, 22.058], [3.98, 10.018, 19.995], [9.096, 10.288, 19.957], [1.628, 8.463, 24.07], [8.023, 5.146, 19.855], [2.777, 6.713, 23.647], [8.889, 3.247, 19.953], [6.563, 3.211, 22.249], [10.397, 1.446, 20.393], [4.566, 2.708, 18.127], [3.868, 3.4, 19.947], [1.314, 3.21, 22.25], [6.886, 4.959, 24.07], [0.976, 1.51, 18.476], [1.324, 10.177, 14.903], [5.514, 6.757, 18.402], [2.779, 3.21, 23.644], [4.103, 2.88, 15.021], [2.843, 5.288, 19.512], [1.306, 6.712, 22.257], [2.745, 4.399, 17.043], [1.304, 10.214, 22.256], [9.246, 6.791, 19.848], [2.775, 10.214, 23.646], [9.321, 8.463, 24.013], [8.001, 8.556, 19.985], [6.64, 8.442, 18.446], [4.07, 1.463, 24.019], [4.035, 3.209, 22.061], [6.997, 5.18, 17.975], [6.555, 6.714, 22.259], [1.634, 4.96, 24.07], [10.691, 8.463, 22.542], [5.446, 4.96, 22.546], [0.42, 6.781, 18.64], [7.775, 0.013, 14.972], [10.512, 8.573, 20.424], [9.277, 10.213, 22.056], [5.211, 4.886, 20.425], [10.164, 3.163, 18.401], [6.881, 8.462, 24.073], [4.937, 1.513, 20.349], [2.346, 0.097, 19.071], [1.628, 1.466, 24.071], [7.798, 1.383, 20.183], [1.256, 8.654, 18.674], [8.08, 6.921, 18.084], [4.074, 4.962, 24.015], [9.32, 1.458, 24.016], [2.895, 8.213, 19.735], [2.7, 9.186, 15.45], [4.608, 10.292, 11.738], [7.91, -0.007, 18.085], [10.468, 4.91, 20.356], [9.393, 4.971, 15.591], [4.149, 3.642, 16.609], [8.682, -0.133, 16.376], [8.744, 6.452, 15.258], [8.122, 4.327, 16.549], [6.421, 9.027, 16.498], [3.135, 8.176, 14.25], [5.897, -0.079, 15.518], [0.529, 6.842, 13.695], [5.962, 8.744, 13.927], [7.169, 8.535, 12.772], [4.634, 7.353, 13.254], [9.855, 1.132, 16.053], [4.142, 5.579, 13.141], [5.389, 4.75, 16.662], [10.433, 10.213, 18.396], [9.52, 8.969, 16.282], [6.107, 1.198, 16.579], [8.644, 8.41, 13.383], [9.945, 7.888, 14.735]]}, "run_times": ["melt and quench of 2 cells with the learned potential PET-MAD, 64 runs (169 atoms): 4,422 to 5,879 s each on 4 vCPUs (AMD EPYC).", "r²SCAN relaxation, 128 runs (169 atoms): 109 to 1,428 s each on 16 vCPUs (AMD EPYC, Intel Xeon).", "HSE06 single point, 4 runs (169 atoms): 686 to 1,022 s each on 16 vCPUs (AMD EPYC)."]}